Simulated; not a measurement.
{"property": "capture of carriers at a defect's level", "host": "β-Si₃N₄", "formula": "Si3N4", "space_group": "P6_3/m", "defect": "O on a site of N next to Si on a site of N", "symbol": "O_N–Si_N", "level": "(-2/-3)", "lies_on": "site 2 of N's 2 kinds (3 Si at a mean 1.74 Å in the crystal) and site 2 of N's 2 kinds (3 Si at a mean 1.74 Å in the crystal)", "method": "Every value is calculated by DFT, and not measured, in our plane-wave PAW DFT code. Each is under its method's name: the screened hybrid HSE06; DD-r²SCAN, which is r²SCAN with a share of 1/ε∞ = 0.248 of unscreened exact exchange; the middle-range hybrid HISS; or plain r²SCAN, whose gap is too narrow. The cell has 168 sites, on r²SCAN's lattice, with one mean-value k-point and smooth cutoffs centred on 510 eV (HSE06 and HISS) and 540 eV (DD-r²SCAN and r²SCAN). Each charge's start came from a search of many sites, shapes and spins in r²SCAN and HSE06, on an earlier build. HSE06 relaxed those starts. To find two states that a downhill path joins, one charge's structure is then given the other charge and relaxed. Each method relaxed both states at those spins, and followed each along the line through the minima, with closed shells kept unpolarised. Lower electronic states were searched for at both minima's structures, and not at the other points. The points take a looser SCF tolerance than the default, which moved a test's energy by under 0.2 meV. Where the carrier leaves its orbital on the defect, the difference of the two curves is extended as a straight line. Levels have Kumagai and Oba's correction (Phys. Rev. B 89, 195205), and count from that method's own band edges. The ions beyond the cell are added, as a second vibration that a point charge displaces, to the relaxation energies, Huang–Rhys factors, light, barriers and cross-sections. Cross-sections follow Alkauskas, Yan and Van de Walle (Phys. Rev. B 90, 075202), on each method's anharmonic curves. All take HSE06's electron–phonon coupling with the bands within 26 meV of the edge, uncorrected for the cell's charge, and a point charge's Sommerfeld factor at HSE06's harmonic mean mass. That analysis is by our own code. There is no spin–orbit coupling, dispersion term, vibrational entropy or narrowing of the gap by vibrations.", "lab_check": {"result": "This kind missed most of the marks that were set before it was compared with measurements. Only its levels passed. The figures are HSE06's, mostly for Si, Ge and GaN, and no gate oxide or silicon nitride was checked.", "levels": "Passed in HSE06 and DD-r²SCAN, and missed in the other two. 55 of 57 were found, and missed by 0.13 eV on average (10% of the gap), and by up to 0.67. DD-r²SCAN's missed by 0.13, HISS's by 0.18 and r²SCAN's by 0.28. Differences within a host missed by 0.14 eV, which is 90% of their mean size, though those over 0.2 eV had the right sign in 93% of pairs. The only three in oxides (Ga₂O₃ and ZnO) were all about 0.4 eV too shallow (34 to 71% of their depth). HSE06's gaps of GaN and AlN are 8% too narrow, and the other hybrids' 5 to 16% too wide. Oxides' gaps may be further off.", "relaxation_energies": "Missed. 20 were too large by 0.17 eV on average (53% of the measured mean), as an offset and not a factor, and the other hybrids' were larger still. In GaN about 0.07 eV of that comes from how the measured ones are defined. Changes within a host were good to 28%, and those over 0.1 eV had the right sign in 96% of pairs. Ten phonon energies were 37% too low, largely as they leave out the ions beyond the cell.", "light": "Missed. All 16 energies were too low, by 0.45 eV on average (17%; DD-r²SCAN's missed by 12% and HISS's by 11%) and by up to 1.3 in ZnO, though changes over 0.2 eV within a host all had the right sign. Ten widths in GaN were within 11% on average, but their order was unreliable.", "cross_sections": "Missed badly. 30 of 44 got a value. The 16 that release under three times their relaxation energy were off by a median factor of 10, and by up to 10⁵. The other 14 were off by a median factor of about 6,000, and by up to 10¹⁰ or more, nearly all too low, as were all 7 at attractive centres.", "barriers": "Missed. The cross-sections' own had a value for only 11, which missed by 0.02 eV on average, or as much as their size. Of the 16 classical barriers on the curves, 8 were under 0.1 eV, and the rest were 0.12 to 2.3 eV. So a high barrier or a small cross-section here doesn't show that the real capture is slow."}, "known_error": "A random sample, of 69 levels of 25 defects, was repeated in HSE06 in a cell about twice as large, at one k-point. In gaps over 2 eV the levels moved by 0.3% of the gap on average, the relaxation energies by 1.5% of their mean and the barriers by 5% of theirs. In narrower gaps those were 1.3%, 7% and 27%, the last mostly in a few cases. Cross-sections typically moved under twofold, but at worst by over 10⁵ (in Ge). By the later, fuller set of those repeats, about one in nine distances between the minima, and one in seven Huang–Rhys factors, moved by 10% or more. Searching 26 crossings in all coordinates changed their barriers by about 20% of their mean, and lowered 5 by over 0.1 eV. In a small cell, VASP's HSE06 repeated 172 sums of the two relaxation energies to 0.3% of their mean in the wider gaps, and to 0.5% in the narrower. In one more it ended in another electronic state, and was 55% higher. A barrier that rests on an extended curve is rough. Searching 61 defects again, with three times the random moves, found a lower state at 7 of their 183 stable charges (4%).", "definitions": "Q is the mass-weighted distance along the straight line from the higher charge's minimum (x = 0) to the lower's (x = 1). A charge's relaxation energy is its energy at the other's structure above its own minimum. Its phonon energy is from the cell's curvature along Q about that minimum, and its Huang–Rhys factor counts the phonons in its relaxation. A barrier on the curves is the least classical energy at which the two states meet, with the carrier at its band's edge. Tunnelling or a crossing off the line can make a real activation energy far lower, and a repulsive centre's field adds to it. Marcus's is (released − λ)²/4λ, for the mean relaxation energy λ, where the two are within twofold. A capture is inverted if it releases more than the final charge's relaxation energy. Light's energies are vertical ones, between the level and that band's edge. They're given where they lie in the gap and both charges keep the carrier on the defect, and don't show that it glows. A width is at half height, for a Gaussian. It takes one vibration along the line for all those in the cell, and so is narrower than they would give wherever soft and stiff ones both take part. A cross-section is for direct capture by many phonons alone, into one final structure, and is the coefficient over √(3kT/m), with the density-of-states mass. It leaves out capture through excited or hydrogen-like states, other vibrations, Auger capture and light, so a real one can be far larger. The carrier is taken to be in its band, though many oxides trap holes by themselves. A host's atom between the sites, with an empty site beside it, has sometimes just swung aside by about 1 Å, with its bonds whole. A small v is a vacancy.", "notes_with_values_in_HSE06_unless_they_name_another_method": ["Some of these results are doubtful; see the notes after them."], "band_gap_eV": {"HSE06": 5.77, "DD-r²SCAN": 6.95, "HISS": 6.62, "r²SCAN": 4.99}, "level_above_valence_band_eV": {"HSE06": 5.7, "DD-r²SCAN": 6.34, "HISS": 6.39, "r²SCAN": 5.02}, "distance_between_the_minima_u½Å": {"HSE06": 1.57, "DD-r²SCAN": 1.53, "HISS": 1.56, "r²SCAN": 1.52}, "longest_move_of_an_atom_Å": {"HSE06": 0.13, "DD-r²SCAN": 0.13, "HISS": 0.13, "r²SCAN": 0.13}, "part_of_each_relaxation_energy_from_ions_beyond_the_cell_eV": 0.21, "states": [{"charge": -2, "net_spin_μB": 0, "structure_in_HSE06": "One Si lies between the sites, with 4 Si at 2.17 to 2.69 Å and 1 N at 2.76 Å. One O lies between the sites, with 2 Si at 1.63 to 1.64 Å. A 3-fold site of N is empty, 1.10 Å from the Si and 3.26 Å from the O. A 3-fold site of N is empty, 2.30 Å from the Si and 1.20 Å from the O. The two empty sites are 2.81 Å apart. Those two atoms are 3.06 Å apart.", "relaxation_energy_eV": {"HSE06": 0.77, "DD-r²SCAN": 0.81, "HISS": 0.84, "r²SCAN": 0.74}, "phonon_energy_meV": {"HSE06": 44, "DD-r²SCAN": 47, "HISS": 48, "r²SCAN": 44}, "Huang_Rhys_factor": {"HSE06": 14.0, "DD-r²SCAN": 14.0, "HISS": 15.0, "r²SCAN": 14.0}}, {"charge": -3, "net_spin_μB": 1, "structure_in_HSE06": "One Si lies between the sites, with 4 Si at 2.16 to 2.50 Å and 1 N at 2.78 Å. One O lies between the sites, with 2 Si at 1.63 to 1.69 Å. A 3-fold site of N is empty, 1.14 Å from the Si and 3.33 Å from the O. A 3-fold site of N is empty, 2.22 Å from the Si and 1.28 Å from the O. The two empty sites are 2.81 Å apart. Those two atoms are 3.10 Å apart.", "relaxation_energy_eV": {"HSE06": 0.74, "DD-r²SCAN": 0.8, "HISS": 0.82, "r²SCAN": 0.7}, "phonon_energy_meV": {"HSE06": 45, "DD-r²SCAN": 47, "HISS": 47, "r²SCAN": 45}, "Huang_Rhys_factor": {"HSE06": 13.0, "DD-r²SCAN": 14.0, "HISS": 15.0, "r²SCAN": 13.0}}], "electron_capture": {"reaction": "O_N–Si_N(-2) + e⁻ → O_N–Si_N(-3)", "centre": "repulsive", "energy_released_eV": {"HSE06": 0.07, "DD-r²SCAN": 0.61, "HISS": 0.23, "r²SCAN": -0.03}, "barrier_on_the_curves_eV": {"DD-r²SCAN": 0.01}, "Marcus's_barrier_eV": {"HSE06": 0.16, "DD-r²SCAN": 0.01, "HISS": 0.11, "r²SCAN": 0.19}, "absorbed_light_that_frees_the_carrier_eV": {"HSE06": 0.84, "DD-r²SCAN": 1.42, "HISS": 1.07, "r²SCAN": 0.71}, "doubts_on_the_cross_section": "A point charge overstates the repulsion of so heavy or weakly screened a carrier.", "direct_multiphonon_cross_section_at_300_K_cm²": {"HSE06": 9.3e-22, "DD-r²SCAN": 2.4e-19, "HISS": 7.3e-21, "r²SCAN": 1.6e-22}, "its_range_among_the_hybrids_in_decades": 2.4, "in_HSE06": {"coupling_eV_per_u½Å": 0.083, "coupling_taken_at": "O_N–Si_N(-3)", "Sommerfeld_factor_at_300_K": 1.1e-05, "coefficient_at_300_K_cm³_per_s": 1.3e-14, "cross_section_cm²": {"150 K": 3.8e-24, "450 K": 1.4e-20}, "its_activation_energy_near_300_K_eV": 0.19}}, "hole_capture": {"reaction": "O_N–Si_N(-3) + h⁺ → O_N–Si_N(-2)", "centre": "attractive", "energy_released_eV": {"HSE06": 5.7, "DD-r²SCAN": 6.34, "HISS": 6.39, "r²SCAN": 5.02}, "barrier_on_the_curves_eV": {"HSE06": "over 2.5", "DD-r²SCAN": "over 2.5", "HISS": "over 2.5", "r²SCAN": "over 2.5"}, "Marcus's_barrier_eV": {"HSE06": "over 2.5", "DD-r²SCAN": "over 2.5", "HISS": "over 2.5", "r²SCAN": "over 2.5"}, "emitted_light_eV": {"HSE06": 4.93, "DD-r²SCAN": 5.53, "HISS": 5.56, "r²SCAN": 4.28}, "its_width_at_0_K_eV": {"HSE06": 0.53, "DD-r²SCAN": 0.54, "HISS": 0.55, "r²SCAN": 0.52}, "doubts_on_the_cross_section": "In HSE06 the capture releases over three times its relaxation energy, where one vibration gives far too little, and other routes usually take over. An attractive centre often captures much faster through its hydrogen-like states.", "direct_multiphonon_cross_section_at_300_K_cm²": {"HSE06": "under 1e-24", "DD-r²SCAN": "under 1e-24", "HISS": "under 1e-24", "r²SCAN": "under 1e-24"}, "in_HSE06": {"coupling_eV_per_u½Å": 0.016, "coupling_taken_at": "O_N–Si_N(-2)", "Sommerfeld_factor_at_300_K": 62.0}}, "agreement_between_methods": {"the_level_lies": {"in the gap's upper half": "HSE06, DD-r²SCAN and HISS", "outside the gap": "r²SCAN"}, "the_lower_barrier_on_the_curves_is": {"the electron's": "HSE06, DD-r²SCAN, HISS and r²SCAN"}, "the_electron's_capture_is": {"not inverted": "HSE06, DD-r²SCAN, HISS and r²SCAN"}, "the_hole's_capture_is": {"inverted": "HSE06, DD-r²SCAN, HISS and r²SCAN"}, "range_of_λ_among_the_hybrids_as_percent_of_its_mean": 10}, "atoms_in_HSE06": {"orbital_that_takes_the_carrier": "By Löwdin's projections at x = 0.5 and one k-point, which can make like atoms differ, it has 24% on Si4 (mostly p), 17% on Si2 (mostly p), 8% on Si6 (mostly s), 8% on Si5 (mostly p), 6% on N3 (mostly p) and 6% on Si1 (mostly p), and 4% on the half of the atoms that is furthest from the defect.", "bonds_and_near_distances_that_change_most_Å_from_-2_to_-3": ["Si4–N3 1.860 → 1.956", "Si2–N1 1.899 → 1.953", "Si2–O1 1.635 → 1.686", "Si2–N4 1.777 → 1.816", "Si2–N2 1.752 → 1.790", "Si4–N5 1.789 → 1.826"], "columns": "atom | place at x = 0, in Å from the defect's middle | move to x = 1, in Å | moments at x = 0 and 1, in μB | Bader charges likewise", "nearest_atoms": ["Si1 | 0.32 -1.00 0.79 | 0.03 0.07 -0.02 | 0.00 0.11 | 1.02 1.00", "O1 | -0.19 1.17 -1.31 | -0.06 0.11 -0.02 | 0.00 0.03 | -1.71 -1.71", "Si2 | 1.37 1.39 -1.75 | 0.02 -0.04 0.07 | 0.00 0.14 | 2.94 2.50", "Si3 | -0.99 -0.11 -0.70 | 0.03 0.05 -0.01 | 0.00 0.05 | 1.83 1.78", "Si4 | 1.52 1.41 0.88 | -0.07 -0.08 -0.04 | 0.00 0.21 | 1.91 1.79", "Si5 | -0.67 -0.03 2.48 | 0.00 0.01 0.02 | 0.00 0.05 | 1.82 1.82", "Si6 | -0.56 -2.98 0.94 | 0.00 0.05 -0.01 | 0.00 0.06 | 1.83 1.79", "N1 | 0.73 0.82 -3.44 | 0.01 -0.04 0.01 | 0.00 0.00 | -2.36 -2.36", "N2 | 1.59 3.12 -1.91 | 0.00 -0.01 -0.02 | 0.00 0.01 | -2.39 -2.38", "N3 | 0.64 1.14 2.50 | -0.05 0.02 0.09 | 0.00 0.06 | -2.37 -2.36", "N4 | 2.99 0.67 -1.89 | 0.09 0.05 -0.06 | 0.00 0.05 | -2.38 -2.40", "N5 | 1.68 3.18 1.05 | -0.03 -0.05 -0.03 | 0.00 0.00 | -2.40 -2.39"]}, "curves_in_HSE06": {"columns": "x | Q in u½Å | the cell's energy in eV above its own minimum, of O_N–Si_N(-2) | of O_N–Si_N(-3). Brackets mark a point that the curve leaves out, as one charge's electrons are changing their state there or before it, and a dash one that wasn't obtained.", "points": ["-2.15 | -3.37 | 2.595 | –", "-1.58 | -2.47 | 1.397 | –", "-1.03 | -1.61 | 0.599 | (1.733)", "-0.50 | -0.78 | 0.140 | (1.093)", "0.00 | 0.00 | 0.000 | 0.535", "0.25 | 0.39 | 0.035 | 0.311", "0.50 | 0.78 | 0.141 | 0.142", "0.75 | 1.17 | 0.317 | 0.036", "1.00 | 1.57 | 0.563 | 0.000", "1.49 | 2.34 | 1.251 | 0.149", "1.98 | 3.10 | 2.202 | 0.610", "2.48 | 3.88 | 3.438 | 1.410", "2.98 | 4.67 | 5.029 | 2.614"]}, "host_crystal": {"primitive_cell_Å": ["0.0000 0.0000 -2.9061", "3.8027 -6.5865 0.0000", "-7.6055 0.0000 0.0000"], "supercell_matrix": [[0, 2, 1], [0, 1, -1], [-4, -1, 0]], "nearest_image_Å": 13.2, "means_over_directions_in_r²SCAN": {"optical_permittivity": 4.02, "static_permittivity": 7.75, "mean_longitudinal_optical_phonon_meV": 130}, "masses_of_one_band_and_valley_in_HSE06": {"electron": {"density_of_states": 0.71, "harmonic_mean": 0.47}, "hole": {"density_of_states": 1.0, "harmonic_mean": 0.96}}}, "notes_on_the_results": {"notes_with_values_in_HSE06_unless_they_name_another_method": ["In O_N–Si_N(-2), O has left its site.", "This O_N–Si_N(-3) lies 0.13 eV above the lowest that was found at that charge, and so is metastable. The level between the two charges' lowest states is at 5.57 eV from the valence band's edge.", "In O_N–Si_N(-3), O has left its site.", "O_N–Si_N(-3) is never the lowest charge (a negative U), by at least 0.27 eV: -2 and -4 are equal at 5.30 eV from the valence band's edge.", "In r²SCAN the level lies outside the gap, so one of the two charges would give up its carrier to a band."]}, "run_times": ["HSE06 relaxation and search for lower electronic states in our DFT code, 4 runs (168 atoms): 18 to 29 s each on one H100.", "HSE06 in our DFT code: both charges' relaxations, the points of both curves, and the searches for lower electronic states (168 atoms): 136 s on one H100.", "HSE06 relaxation of the perfect supercell, and band edges in the primitive cell, in our DFT code (168 atoms): 12 s on one H200.", "HSE06 electron–phonon couplings with the band edges in our DFT code (168 atoms): 112 s on one H100.", "DD-r²SCAN in our DFT code: both charges' relaxations, the points of both curves, and the searches for lower electronic states (168 atoms): 243 s on one H100.", "DD-r²SCAN relaxation of the perfect supercell, and band edges in the primitive cell, in our DFT code (168 atoms): 16 s on one H200.", "HISS in our DFT code: both charges' relaxations, the points of both curves, and the searches for lower electronic states (168 atoms): 360 s on one H100.", "HISS relaxation of the perfect supercell, and band edges in the primitive cell, in our DFT code (168 atoms): 27 s on one H200.", "r²SCAN in our DFT code: both charges' relaxations, the points of both curves, and the searches for lower electronic states (168 atoms): 656 s on 32 vCPUs (AMD EPYC 9755).", "r²SCAN relaxation of the perfect supercell, and band edges in the primitive cell, in our DFT code (168 atoms): 9 s on 32 vCPUs (AMD EPYC)."]}